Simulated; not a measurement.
{"formula": "Sc3TiNi4", "space_group": "P4/mmm", "property": "Bader charges", "method": {"name": "r²SCAN, with Bader's analysis of the density", "program": "our DFT code", "known_error": "In our tests on over 100 crystals, our DFT code's and VASP's mean charges of an element differed by 0.01 e in the median, and by about 0.3 e at most, in perchlorates, where our DFT code's match a calculation with all the electrons."}, "notes": ["Sites are numbered by element in the order of the structure's list, and are given only where an element's atoms differ by 0.05 e or more.", "A Bader charge is not an oxidation state: in a salt it's usually smaller, and in an alloy it also counts how the atoms share the space.", "Our own script averages the atoms' charges, and gives any maximum of the density on a bond between two like atoms of a non-metal or metalloid to those atoms.", "Electrons between the atoms, as in an electride, count as an atom's unless the density has a maximum there."], "values": {"mean_charges_e": {"Sc": 1.48, "Ti": 1.36, "Ni": -1.45}, "charges_of_unlike_sites_e": {"Ni1": -1.52, "Ni2": -1.39}, "mean_basin_volumes_Å3": {"Sc": 10.9, "Ti": 10.1, "Ni": 19.4}}, "structure": {"cell": {"a": 3.103, "c": 12.503}, "sites": [["Sc", "1a", 0, 0, 0], ["Sc", "2g", 0, 0, 0.2542], ["Ti", "1b", 0, 0, 0.5], ["Ni", "2h", 0.5, 0.5, 0.129], ["Ni", "2h", 0.5, 0.5, 0.3944]], "relaxed_in": "r²SCAN", "starting_structure": "a calculated one from the Alexandria database"}, "ground_state": {"method": "r²SCAN", "program": "our DFT code", "energy_above_hull_meV_per_atom": 23, "magnetic_order": "none"}, "run_times": {"this_property": ["Our DFT code, r²SCAN single point with Bader charges (8 atoms, 726 k-points): 26 s on 4 vCPUs (AMD EPYC)."]}}